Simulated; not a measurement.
{"formula": "C9H8N2O6", "space_group": "P-1", "property": "effective masses", "method": {"name": "r²SCAN+rVV10 without spin–orbit coupling or phonons, as the bare bands' conductivity masses, averaged over each edge's carriers at 300 K", "program": "The DFT code and BoltzTraP2 26.3.1"}, "notes": ["A carrier's mass is the harmonic mean over directions.", "The distance to the next band is the least at one k-point, among the states within 0.1 eV of the edge.", "A density-of-states mass gives the effective density of states at 300 K, and can lie under the conductivity mass where a band isn't parabolic.", "Values are capped at 50 mₑ. A heavier mass is only rough, and the interpolation's noise can make it far too light.", "Coordinates of k are in the reciprocal axes of the conventional cell.", "The remaining notes are on the crystal's structure and ground state.", "In a crystal of molecules, the gap in r²SCAN+rVV10 was typically 35 to 45% narrower than by G₀W₀ in our tests."], "values": {"electron_mass_mₑ": 4.0, "electron_masses_by_direction_mₑ": {"at 10° from [10−1]": 2.3, "at 15° from [101]": 5.3, "at 9° from the normal to the ac plane": 7.8}, "electron_density_of_states_mass_mₑ": 3.9, "effective_density_of_conduction_states_at_300_K_per_cm3": 1.9e+20, "conduction_bottom_at": "zone-boundary point k = (0, 0.5, 0)", "distance_to_the_next_conduction_band_eV": 0.11, "hole_mass_mₑ": 7.8, "hole_masses_by_direction_mₑ": {"at 10° from c": 4.3, "at 14° from [110]": 7.4, "at 2° from [1−10]": "over 50"}, "hole_density_of_states_mass_mₑ": 6.5, "effective_density_of_valence_states_at_300_K_per_cm3": 4.2e+20, "valence_top_at": "zone-boundary point k = (0, 0.5, −0.5)", "distance_to_the_next_valence_band_eV": 0.12}, "structure": {"cell": {"a": 7.06, "b": 7.401, "c": 10.313, "alpha": 106.83, "beta": 99.74, "gamma": 109.37}, "sites": [["C", "2i", 0.038, 0.0103, 0.2166], ["C", "2i", 0.0571, 0.8335, 0.2298], ["C", "2i", 0.0516, 0.2716, 0.6964], ["C", "2i", 0.11, 0.9291, 0.7276], ["C", "2i", 0.1941, 0.2063, 0.6404], ["C", "2i", 0.2246, 0.0368, 0.6568], ["C", "2i", 0.3205, 0.3277, 0.5707], ["C", "2i", 0.3471, 0.1683, 0.1444], ["C", "2i", 0.4263, 0.298, 0.0621], ["H", "2i", 0.0321, 0.4075, 0.6886], ["H", "2i", 0.0738, 0.2113, 0.1139], ["H", "2i", 0.2825, 0.7856, 0.7536], ["H", "2i", 0.3182, 0.361, 0.0256], ["H", "2i", 0.3386, 0.9891, 0.6154], ["H", "2i", 0.4233, 0.5761, 0.872], ["H", "2i", 0.4578, 0.2037, 0.9721], ["H", "2i", 0.4681, 0.6512, 0.5235], ["O", "2i", 0.1353, 0.7676, 0.7494], ["O", "2i", 0.1368, 0.716, 0.023], ["O", "2i", 0.2631, 0.6485, 0.201], ["O", "2i", 0.3144, 0.493, 0.5722], ["O", "2i", 0.4387, 0.2479, 0.511], ["O", "2i", 0.455, 0.0975, 0.2037], ["N", "2i", 0.1465, 0.1292, 0.1491], ["N", "2i", 0.1644, 0.7289, 0.147]], "relaxed_in": "r²SCAN+rVV10", "starting_structure": "a measured one from the Crystallography Open Database"}, "ground_state": {"method": "r²SCAN+rVV10", "program": "dft", "energy_above_hull_meV_per_atom": 308, "magnetic_order": "none"}, "notes_on_the_results": {"notes": ["Holes, whose edge lies at the zone-boundary point k = (0, 0.5, −0.5): 4.26 mₑ at 10° from c, 7.40 at 14° from [110] and 61 at 2° from [1−10], with a harmonic mean of 7.77. Their density-of-states mass, with all bands and valleys, is 6.50 mₑ. At the edge's own wavevector, the next band lies 0.33 eV lower. Among the states within 0.1 eV of the edge, that vertical distance falls to about 0.12 eV.", "The remaining notes are on the crystal's structure and ground state.", "Its volume ends 7% smaller than in the measured structure from which it began. The calculation leaves out thermal and zero-point expansion."], "on_the_method": {"known_error": "We have no test on crystals of molecules or on bands as narrow as its electrons' and holes', whose masses depend strongly on the functional, and whose real carriers often hop as small polarons."}}, "run_times": {"this_property": ["r²SCAN+rVV10 single point with band energies, 4 runs (50 atoms, 24 k-points): from 15 s (bands at 62 k-points) to 39 s (bands at 320 k-points) on 16 vCPUs, summing to 1.7 min.", "BoltzTraP2, band interpolation and Boltzmann transport (50 atoms, 4 bands, 307 irreducible k-points): 2 s on 4 vCPUs (Intel Xeon).", "Together these used 27 vCPU-minutes."]}}